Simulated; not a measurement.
{"material": "A free film of tetragonal (P4₂/nmc) Hf0.5Zr0.5O2 with (101) faces, 6 layers of cations thick, at its crystal's own lattice, bare, doped with 1 × (1 La for Hf and 1 F for O) in the cell", "series": ["A free film of tetragonal (P4₂/nmc) Hf0.5Zr0.5O2 with (101) faces, 6 layers of cations thick, at its crystal's own lattice, bare, doped with 1 × (a dopant's neutral group) in the cell. What changes is the dopant.", "A free film of a compound in the phase tetragonal (P4₂/nmc) with (101) faces, 6 layers of cations thick, at its crystal's own lattice, bare, doped with 1 × (1 La for the host's cation and 1 F for O) in the cell. What changes is the compound.", "A free film of Hf0.5Zr0.5O2, 6 layers of cations thick, with 4 in each, at its crystal's own lattice, doped with 1 × (1 La for Hf and 1 F for O) in the cell. What changes is the phase and its face."], "method": "Plane-wave PAW DFT in VASP 6.6.1, with static nuclei and a 600 eV cutoff, on a neutral periodic film of Zr12Hf11LaO47F with 14 Å of vacuum and a dipole correction. It was cut from the crystal's r²SCAN+rVV10 structure (indexed on a cell of 3.580, 3.580 and 5.181 Å at 90.0°, 90.0° and 90.0°), with a face of 7.159 × 7.243 Å at 60.4°. Hf and Zr fill alternate planes, which cross the film. Energies are on a 1×2 k-mesh that is shifted off Γ. Levels are on a 2×2 one with Γ, which can miss a band's edge, and so are HSE06's energies, as differences from r²SCAN+rVV10's. One-shot HSE06 is HSE06's energy and levels on r²SCAN+rVV10's orbitals, without self-consistency. There is no vibrational energy, substrate or electrode. The cell has 24 cation sites, 4 in each layer, so the dopants aren't dilute. At each depth the learned potential PET-MAD, with an electrostatic term of ours, searched their sites and surroundings, from the undoped film's r²SCAN+rVV10 structure. The dopants stay in the named layers of cations, or for an anion beside them, and anything that only balances their charge may lie about a layer further. The middle is only 2 layers under a face's, so it isn't the bulk. It is both central layers, which dopants may share, so the sign of the vacuum's step there can depend on which the search took. A dopant may also take a Zr's place, and that Zr then takes a nearby Hf's in its layer. r²SCAN+rVV10 relaxed the lowest few, with every atom free and steps from PET-MAD, and the other functionals' values are single points on the lowest that keeps the phase, or failing that the lowest. For the solution energy the undoped film takes up 1 cation of hexagonal La2O3 and 1 HF and gives off 1 cation of monoclinic HfO2 and 0.5 H2O, with molecules as free ones at 0 K. By our own mark, a doped film keeps its phase if the bonds of the half of its cations that lie furthest from the dopants are, as vectors, within 0.16 Å of the undoped film's on average.", "known_errors": ["r²SCAN+rVV10's segregation energies, against 4 estimated from annealed surfaces (Y in ZrO2 and Al2O3, Ca in MgO and Mg in Al2O3): 143% off on average (our mark is 50%), and 3 are too large in size; 4 of 4 have the right sign. This missed our marks. Their trends across dopants, and the solution energies, are unchecked.", "The crystals' ionisation energies in HSE06, one-shot or self-consistent, against 9 from photoemission on oxides and GaN: 7% off on average (our mark is 10%), and 3 are too large in size; the changes between them are 71% off (mark 50%), and 24 of 27 go the right way. This missed our marks.", "A search with twice the effort, from another seed, found a lower form, by over 0.05 eV a cell, in 3 of 35 of the dopants' depths that keep their phase. The largest gain was 1.05 eV a cell, or 70% of their mean solution energy.", "In PBEsol, Quantum ESPRESSO's energies for each area differ from VASP's by 1.1% on average, in 82 of our bare films.", "On average over the 306 of our bare Hf0.5Zr0.5O2 films that had both, one-shot HSE06 differs from self-consistent HSE06 by 0.2% in the energy for each area, +0.05 eV (+0.6%) in the ionisation energy and +0.13 eV (+2.4%) in the gap.", "A dopant's own empty level may be further off. One-shot gaps are wider than self-consistent ones by 10% in TiO2, 32% in CeO2, and within 5% of them in our other compounds that had both.", "A doped film often has several nearly tied forms, and which is lowest can change the vacuum's step by 1 eV, or as much as its whole size."], "doubts": ["Some of these results are doubtful; see the notes after them."], "thickness_at_the_crystal's_density_nm": 1.77, "segregation_energy_eV_per_La": {"about": "The film's energy with the dopants there, over that with them in its middle.", "in the top layer": {"r²SCAN+rVV10": -2.124, "r²SCAN": -2.03, "PBEsol": -2.003, "LDA": -2.185, "one-shot HSE06": -2.061, "methods_agree_on_the_sign": "yes"}, "in the second layer": {"r²SCAN+rVV10": -0.228, "r²SCAN": -0.233, "PBEsol": -0.286, "LDA": -0.278, "one-shot HSE06": -0.293, "methods_agree_on_the_sign": "yes"}}, "about_the_edges": "Against the vacuum beside each face. The film's own edges are its last filled and first empty levels, wherever in the film they lie.", "the_undoped_film's_own_edges_eV": {"r²SCAN+rVV10": {"top": {"ionisation_energy": 7.13, "electron_affinity": 2.75}, "bottom": {"ionisation_energy": 7.14, "electron_affinity": 2.77}, "gap": 4.37}, "one-shot HSE06": {"top": {"ionisation_energy": 7.87, "electron_affinity": 2.24}, "bottom": {"ionisation_energy": 7.89, "electron_affinity": 2.26}, "gap": 5.63}}, "about_the_sites": "Coordinations are Hoppe's effective ones, with their weighted bond lengths, and charges are Bader's.", "with_the_dopants": {"in the top layer": {"search": "PET-MAD relaxed 573 starts, of which 33 left the phase, and r²SCAN+rVV10 relaxed 4. Of PET-MAD's starts, 1 came from the forms that like dopants or hosts take. The others ended -0.27 (out of the phase), +0.00 and +0.22 eV from this one.", "r²SCAN+rVV10_change_in_the_bonds_far_from_them_A": 0.01, "that_change_in_each_layer_from_the_top_A": [0.38, 0.12, 0.05, 0.02, 0.01, 0.01], "solution_energy_eV_per_La": {"r²SCAN+rVV10": -2.993, "r²SCAN": -2.948, "PBEsol": -2.81, "LDA": -3.102, "one-shot HSE06": -2.926, "methods_agree_on_the_sign": "yes"}, "change_from_the_undoped_film_in_the_top's_vacuum_over_the_bottom's_eV": {"r²SCAN+rVV10": -0.46, "r²SCAN": -0.45, "PBEsol": -0.44, "LDA": -0.45}, "the_film's_own_edges_eV": {"r²SCAN+rVV10": {"top": {"ionisation_energy": 6.67, "electron_affinity": 2.33}, "bottom": {"ionisation_energy": 7.15, "electron_affinity": 2.81}, "gap": 4.34}, "one-shot HSE06": {"top": {"ionisation_energy": 7.42, "electron_affinity": 1.81}, "bottom": {"ionisation_energy": 7.89, "electron_affinity": 2.28}, "gap": 5.61}}, "r²SCAN+rVV10_sites": [{"what": "La", "depth_under_the_top_layer_A": -0.34, "coordination": 6.9, "bond_A": 2.465, "bader_charge_e": 2.2}, {"what": "F", "depth_under_the_top_layer_A": -1.13, "distances_to_those_before_A": [3.61], "as": "1 F on 2 cations at 2.25 Å, -0.81 e"}]}, "in the second layer": {"search": "PET-MAD relaxed 576 starts, of which 31 left the phase, and r²SCAN+rVV10 relaxed 3. Of PET-MAD's starts, 4 came from the forms that like dopants or hosts take. The others ended +0.02 and +0.02 eV from this one.", "r²SCAN+rVV10_change_in_the_bonds_far_from_them_A": 0.04, "that_change_in_each_layer_from_the_top_A": [0.45, 0.4, 0.13, 0.06, 0.03, 0.03], "solution_energy_eV_per_La": {"r²SCAN+rVV10": -1.097, "r²SCAN": -1.15, "PBEsol": -1.092, "LDA": -1.195, "one-shot HSE06": -1.159, "methods_agree_on_the_sign": "yes"}, "change_from_the_undoped_film_in_the_top's_vacuum_over_the_bottom's_eV": {"r²SCAN+rVV10": -0.15, "r²SCAN": -0.15, "PBEsol": -0.15, "LDA": -0.15}, "the_film's_own_edges_eV": {"r²SCAN+rVV10": {"top": {"ionisation_energy": 6.98, "electron_affinity": 2.73}, "bottom": {"ionisation_energy": 7.15, "electron_affinity": 2.9}, "gap": 4.25}, "one-shot HSE06": {"top": {"ionisation_energy": 7.72, "electron_affinity": 2.24}, "bottom": {"ionisation_energy": 7.89, "electron_affinity": 2.41}, "gap": 5.48}}, "r²SCAN+rVV10_sites": [{"what": "La", "depth_under_the_top_layer_A": 3.03, "coordination": 7.9, "bond_A": 2.431, "bader_charge_e": 2.15}, {"what": "F", "depth_under_the_top_layer_A": -0.03, "distances_to_those_before_A": [4.59], "as": "1 F on 3 cations at 2.25 Å, -0.80 e"}]}, "in the middle": {"search": "PET-MAD relaxed 702 starts, of which 475 left the phase, and r²SCAN+rVV10 relaxed 4. Of PET-MAD's starts, 4 came from the forms that like dopants or hosts take. The others ended -0.10 (out of the phase), +0.00 and +0.12 eV from this one.", "r²SCAN+rVV10_change_in_the_bonds_far_from_them_A": 0.11, "that_change_in_each_layer_from_the_top_A": [0.03, 0.05, 0.13, 0.3, 0.22, 0.26], "solution_energy_eV_per_La": {"r²SCAN+rVV10": -0.869, "r²SCAN": -0.917, "PBEsol": -0.807, "LDA": -0.917, "one-shot HSE06": -0.866, "methods_agree_on_the_sign": "yes"}, "change_from_the_undoped_film_in_the_top's_vacuum_over_the_bottom's_eV": {"r²SCAN+rVV10": 0.2, "r²SCAN": 0.2, "PBEsol": 0.18, "LDA": 0.18}, "the_film's_own_edges_eV": {"r²SCAN+rVV10": {"top": {"ionisation_energy": 7.13, "electron_affinity": 3.04}, "bottom": {"ionisation_energy": 6.96, "electron_affinity": 2.86}, "gap": 4.09}, "one-shot HSE06": {"top": {"ionisation_energy": 7.88, "electron_affinity": 2.53}, "bottom": {"ionisation_energy": 7.7, "electron_affinity": 2.35}, "gap": 5.35}}, "r²SCAN+rVV10_sites": [{"what": "La", "depth_under_the_top_layer_A": 8.91, "coordination": 7.9, "bond_A": 2.435, "bader_charge_e": 2.16}, {"what": "F", "depth_under_the_top_layer_A": 8.01, "distances_to_those_before_A": [3.7], "as": "1 F on 3 cations at 2.25 Å, -0.81 e"}]}}, "r²SCAN+rVV10_structure_with_the_dopants_in_the_top_layer": {"cell_A": [[7.159, 0.0, 0.0], [3.58, 6.297, 0.0], [0.0, 0.0, 30.7]], "fractional_positions": {"F": "0.6796 0.6476 0.7718", "O": "0.5781 0.2878 0.7622; 0.1397 0.2879 0.7621; 0.1479 0.7098 0.7595; 0.3364 0.9129 0.7197; 0.7567 0.9133 0.7195; 0.7887 0.4281 0.7049; 0.2950 0.4159 0.7017; 0.9563 0.6198 0.6636; 0.4294 0.6201 0.6636; 0.9769 0.0523 0.6625; 0.4629 0.0797 0.6580; 0.6173 0.2867 0.6181; 0.1017 0.2868 0.6180; 0.6394 0.7269 0.6110; 0.1350 0.7356 0.6072; 0.7680 0.9522 0.5710; 0.2854 0.9521 0.5710; 0.3091 0.3876 0.5627; 0.8034 0.3988 0.5597; 0.9462 0.6191 0.5227; 0.4405 0.6191 0.5227; 0.9768 0.0521 0.5142; 0.4767 0.0523 0.5129; 0.1102 0.2782 0.4749; 0.6170 0.2781 0.4748; 0.6461 0.7138 0.4666; 0.1435 0.7189 0.4653; 0.2829 0.9431 0.4274; 0.7802 0.9429 0.4274; 0.3141 0.3772 0.4181; 0.8135 0.3784 0.4174; 0.4504 0.6016 0.3788; 0.9529 0.6015 0.3788; 0.9816 0.0429 0.3713; 0.4803 0.0457 0.3703; 0.6203 0.2681 0.3306; 0.1185 0.2679 0.3305; 0.6486 0.7078 0.3226; 0.1481 0.7082 0.3224; 0.2886 0.9283 0.2848; 0.7867 0.9287 0.2848; 0.3182 0.3706 0.2771; 0.8174 0.3723 0.2767; 0.4551 0.5950 0.2345; 0.9558 0.5952 0.2345; 0.9812 0.0403 0.2285; 0.4804 0.0405 0.2282", "La": "0.9584 0.0888 0.7462", "Zr": "0.9685 0.5844 0.7321; 0.4527 0.5844 0.7321; 0.7911 0.9250 0.6390; 0.2899 0.9250 0.6389; 0.1258 0.2507 0.5425; 0.6293 0.2505 0.5425; 0.4648 0.5775 0.4468; 0.9637 0.5775 0.4468; 0.3015 0.9032 0.3518; 0.8015 0.9032 0.3518; 0.6410 0.2271 0.2580; 0.1414 0.2264 0.2579", "Hf": "0.4376 0.1307 0.7303; 0.7878 0.4301 0.6389; 0.2861 0.4334 0.6340; 0.6258 0.7542 0.5427; 0.1253 0.7553 0.5408; 0.4627 0.0808 0.4462; 0.9622 0.0816 0.4459; 0.2992 0.4084 0.3500; 0.7989 0.4092 0.3497; 0.6322 0.7413 0.2552; 0.1323 0.7408 0.2552"}}, "notes_on_the_results": {"doubts": ["The film with the dopants in the top layer is only metastable. Another, in which the bonds far from them change by 0.48 Å, lies 0.27 eV a cell lower in r²SCAN+rVV10. No barrier towards the lower film was calculated, so this one may only rest on a shoulder on the way there.", "The film with the dopants in the middle is only metastable. Another, in which the bonds far from them change by 0.38 Å, lies 0.10 eV a cell lower in r²SCAN+rVV10. No barrier towards the lower film was calculated, so this one may only rest on a shoulder on the way there.", "With the dopants in the second layer, the F has ended at the top face, so the values there include its own segregation.", "The undoped film may have such a lower form too, whether or not its own record has found one, so this doesn't show that the dopants cause it."]}, "run_times": ["a crystal's r²SCAN+rVV10 relaxation in VASP, with steps from PET-MAD, 2 runs (12 atoms): 246 to 473 s each on 16 vCPUs (AMD EPYC).", "a search of the faces with the learned potential PET-MAD, 2 runs (72 atoms): 333 to 535 s each on 16 vCPUs (AMD EPYC).", "a film's r²SCAN+rVV10 relaxation in VASP, with steps from PET-MAD, 20 runs (72 atoms): 854 to 4,237 s each on 16 vCPUs (AMD EPYC, Intel Xeon).", "a search of the dopants' sites with the learned potential PET-MAD, 12 runs (72 atoms): 261 to 740 s each on 32 vCPUs (AMD EPYC, Intel Xeon).", "a search of the dopants' sites with the learned potential PET-MAD, 3 runs (72 atoms): 45 to 155 s each on 8 vCPUs (AMD EPYC).", "a film's single points in VASP, in r²SCAN+rVV10, r²SCAN, PBEsol and the LDA, with Bader's charges by critic2, 4 runs (72 atoms): 1,402 to 2,943 s each on 16 vCPUs (AMD EPYC).", "a film's one-shot HSE06 single point in VASP, after one in r²SCAN+rVV10, 4 runs (72 atoms): 1,426 to 1,910 s each on 32 vCPUs (AMD EPYC, Intel Xeon).", "a crystal's single points in VASP, in r²SCAN+rVV10, r²SCAN, PBEsol and the LDA, with Bader's charges by critic2, 2 runs (5 to 12 atoms): 186 to 261 s each on 8 vCPUs (AMD EPYC).", "a crystal's one-shot HSE06 single point in VASP, after one in r²SCAN+rVV10, 3 runs (5 to 12 atoms): 135 to 313 s each on 8 vCPUs (AMD EPYC).", "a crystal's r²SCAN+rVV10 relaxation in VASP, with steps from PET-MAD (5 atoms): 461 s on 8 vCPUs (AMD EPYC).", "a crystal's single points in VASP, in r²SCAN+rVV10, r²SCAN, PBEsol and the LDA, with Bader's charges by critic2 (12 atoms): 176 s on 16 vCPUs (AMD EPYC).", "a molecule's r²SCAN+rVV10 relaxation in VASP, and its single points in the other functionals, 2 runs (2 to 3 atoms): 457 to 496 s each on 16 vCPUs (AMD EPYC)."]}